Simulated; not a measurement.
{"formula": "Cr2ZrSbO8", "space_group": "Cmmm", "property": "plasma frequency and Fermi velocity", "method": {"name": "r²SCAN+U (U = 1 eV on Cr)", "program": "The DFT code and BoltzTraP2 26.3.1", "known_error": "In our tests on 28 metals, its plasma frequencies missed the measured ones by 13% in the median and were mostly too high, most of all in the magnets Fe and FeSn, at 1.7 and 2.6 times the measured."}, "notes": ["BoltzTraP2 interpolated the bands from 616 irreducible k-points. The sums over the Fermi surface are at 300 K, without spin–orbit coupling. The plasma frequency is Drude's, unscreened. All electrons are taken to have one mean free path λ, which isn't calculated. Correlations that make electrons heavier are left out.", "These figures depend on the U, and this method can leave a real Mott insulator metallic.", "These are the figures of the magnetic order that is given, and can change much with that order.", "The remaining notes are on the crystal's structure and ground state.", "r²SCAN+U can choose the wrong magnetic order, or give one to a crystal that really has none."], "caution": "The crystal's structure or ground state is in some doubt; see the notes after the results.", "structure": {"cell": {"a": 6.519, "b": 6.518, "c": 6.215}, "sites": [["Cr", "4k", 0, 0, 0.25], ["Zr", "2b", 0.5, 0, 0], ["Sb", "2c", 0.5, 0, 0.5], ["O", "4g", 0.1821, 0, 0], ["O", "4h", 0.1932, 0, 0.5], ["O", "8n", 0, 0.2993, 0.2608]], "relaxed_in": "r²SCAN+U (U = 1 eV on Cr)", "starting_structure": "a calculated one from the Alexandria database"}, "values": {"plasma_frequency_eV": 1.29, "rms_fermi_velocity_1e5_m_per_s": 1.52, "resistivity_times_mean_free_path_1e-16_ohm_m2": 48.6, "lowest_plasma_frequency_eV": 0.99, "highest_plasma_frequency_eV": 1.5, "resistivity_times_mean_free_path_along_best_axis_1e-16_ohm_m2": 36.2, "resistivity_times_mean_free_path_along_worst_axis_1e-16_ohm_m2": 63.4, "spin_polarisation_of_current_percent": 100}, "ground_state": {"method": "r²SCAN+U", "program": "dft", "energy_above_hull_meV_per_atom": 90, "magnetic_order": "ferromagnetic"}, "notes_on_the_results": {"notes": ["The plasma frequency is 1.50 eV along b, 1.32 along c and 0.99 along a, with a root mean square of 1.29.", "The resistivity times λ is 36.2 × 10⁻¹⁶ Ω m² along b, 54.6 along c and 63.4 along a, with a harmonic mean of 48.6.", "The mean plasma frequency is 1.29 eV for the majority spin and 0.00 eV for the minority spin, which add in squares. In these sums the two spins have 0.30 and 0.00 states per eV and atom. With one relaxation time, the current's spin polarisation is 100%, in favour of the majority spin.", "The remaining notes are on the crystal's structure and ground state.", "The ground state's Fermi level lies about 0.6 eV below a gap of about 1.3 eV, with 1 hole between them for every 12 atoms.", "The crystal comes out as a metal with its U, which suits insulators: a U favours moments, and an order of charges or orbitals that would open a gap can be missed."]}, "run_times": {"this_property": ["r²SCAN+U single point with band energies, 5 runs (12 atoms, 768 k-points, spin-polarised): from 18 s (bands at 93 k-points) to 33 s (bands at 616 k-points) on 16 vCPUs (AMD EPYC), summing to 2.1 min.", "BoltzTraP2, band interpolation and Boltzmann transport, 3 runs (12 atoms, 5 bands): from 3 s (93 irreducible k-points) to 5 s (616 irreducible k-points) on 4 vCPUs (AMD EPYC), summing to 12 s.", "Together these used 35 vCPU-minutes."]}}